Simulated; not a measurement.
{"formula": "AgZnGa3", "space_group": "Cmcm", "property": "plasma frequency and Fermi velocity", "method": {"name": "r²SCAN", "program": "The DFT code and BoltzTraP2 26.3.1", "known_error": "In our tests on 28 metals, its plasma frequencies missed the measured ones by 13% in the median and were mostly too high, most of all in the magnets Fe and FeSn, at 1.7 and 2.6 times the measured."}, "notes": ["BoltzTraP2 interpolated the bands from 1380 irreducible k-points. The sums over the Fermi surface are at 300 K, without spin–orbit coupling. The plasma frequency is Drude's, unscreened. All electrons are taken to have one mean free path λ, which isn't calculated. Correlations that make electrons heavier are left out."], "structure": {"cell": {"a": 2.906, "b": 14.843, "c": 8.196}, "sites": [["Ag", "4a", 0, 0, 0], ["Zn", "4c", 0, 0.2506, 0.25], ["Ga", "4c", 0, 0.4255, 0.25], ["Ga", "8f", 0, 0.338, 0.5385]], "relaxed_in": "r²SCAN", "starting_structure": "a calculated one from the Alexandria database"}, "values": {"plasma_frequency_eV": 5.9, "rms_fermi_velocity_1e5_m_per_s": 9.69, "resistivity_times_mean_free_path_1e-16_ohm_m2": 14.9, "lowest_plasma_frequency_eV": 5.02, "highest_plasma_frequency_eV": 6.61, "resistivity_times_mean_free_path_along_best_axis_1e-16_ohm_m2": 12.1, "resistivity_times_mean_free_path_along_worst_axis_1e-16_ohm_m2": 19.6}, "ground_state": {"method": "r²SCAN", "program": "dft", "energy_above_hull_meV_per_atom": 96, "magnetic_order": "none"}, "notes_on_the_results": {"notes": ["The plasma frequency is 6.61 eV along c, 5.95 along a and 5.02 along b, with a root mean square of 5.90. On their own k-mesh, these sums have 0.25 states per eV and atom at the Fermi level.", "The resistivity times λ is 12.1 × 10⁻¹⁶ Ω m² along c, 14.7 along a and 19.6 along b, with a harmonic mean of 14.9."]}, "run_times": {"this_property": ["r²SCAN single point with band energies, 7 runs (10 atoms, 240 k-points): from 10 s (bands at 102 k-points) to 28 s (bands at 1,380 k-points) on 16 vCPUs (AMD EPYC), summing to 2.0 min.", "BoltzTraP2, band interpolation and Boltzmann transport, 4 runs (10 atoms, 6 bands): from 13 s (228 irreducible k-points) to 23 s (1,380 irreducible k-points) on 4 vCPUs (AMD EPYC), summing to 65 s.", "Together these used 36 vCPU-minutes."]}}